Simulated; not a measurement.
{"series": "XPS lines: N in place of O at the interface, for amorphous SiO₂ between electrodes, by the electrode", "what_changes": "the electrode. The atom with the hole differs too, as each member says", "about": "These values are gathered from the members' own records, and the series may have further members that aren't given here. A pair of members is compared in the methods that have both. The methods disagree on it if two put it in opposite orders, each by more than any stated margin, and it's otherwise too close to tell if one is within that margin. Signs are counted likewise. A percentage is null where the mean size is within the margin. Agreement between methods doesn't show that they're right.", "quantities": [{"quantity": "the added atom's N 1s binding energy from the Fermi level, in eV", "methods_and_checks": ["XPS binding energies by ΔSCF in VASP 6.6.1, with plane waves to 420 eV and PAW potentials, in the meta-GGA r²SCAN, the meta-GGA LAK and the GGA PBEsol, each self-consistent. A binding energy is the total energy with one core electron taken from one atom, less the ground state's, with the atoms held. The valence electrons relax about the hole. The hole is spherical and has no spin, and the other core electrons are frozen, so there are no multiplets, spin–orbit splittings, satellites or widths. The structures were relaxed beforehand in our DFT code's r²SCAN. The runs have the one k-point (¼, ¼, 0), 0.2 eV of Gaussian smearing and no spin. The electron goes to the Fermi level, so the cell stays neutral. The hole's periodic images are removed by this study's own model of a Gaussian charge between grounded plates, with the oxide's calculated optical permittivity. The metal's electrons screen the hole, partly on its own atom, whose gain is counted in the bands within about 1 eV of the Fermi level. Holes are made only in the metal and within about 5.5 Å of it, since in so small a cell a further one and its images can pull the oxide's conduction band down to the Fermi level. The defect has the lowest form that a search found near its site, from starts that were built by rule or proposed by learned potentials. It's named as it was built, and its bonds show what it became. Only a few of the added and near atoms have a hole. Most near ones were picked for a bond to an added atom or for the largest change of their potential in our DFT code, so they aren't typical. The Fermi level sets its charge. Its own images are removed by that model too, with the static permittivity and a charge that is fitted to the far atoms' levels. Each binding energy is calculated as a difference from the same line in a gas, and put on an absolute scale by the measured N 1s at 405.56 eV in NH₃ (as given in Huang, J. Chem. Theory Comput., 20, 7990, 2024). A shift uses no measured value. Against measurements, this study's HSE06 values (r²SCAN's at metals) were off on average by 0.32 eV (28.4%) in 55 shifts of atoms at interfaces or defects (with the right sign in 50 of the 51 of 0.3 eV or more), 0.33 eV (12.1%) in 16 shifts between layers (with the right sign in 16 of the 16 of 0.3 eV or more) and 0.42 eV (42% of a typical shift of 1 eV) in 38 lines counted from another element's or from a metal's Fermi level. Our marks are 25% with nine right signs in ten for each of the first two groups, and 0.5 eV for the third. By those, the first misses. Without GeO₂'s values, whose miss led us to change Ge's PAW file, the first group was 0.29 eV (26.6%) off, and the first misses. 49 more measured values have no calculated one. A measured peak's assignment to a bonding is itself often inferred, and some were measured on another shell, as Ga's and Ge's 3d. As a test of the frozen core, HSE06's shifts between gas molecules were set against all-electron ΔSCF in PySCF: N 1s was, on average over 5 shifts, 0.07 eV (2%) off. Each value is one atom's, in one small model, and atoms of one bonding differ by a few tenths of an eV in a glass. The core is frozen but for the hole."], "members": [{"member": "Mo(110) with 1.8 more O per nm²: N in place of O (built at O193), 1.5 Å outside the electrode's outer plane at interface 1: N211, added, with bonds to three Mo and one Si", "r²SCAN": 397.03, "LAK": 396.9, "PBEsol": 397.33}, {"member": "TiN(001) with 1.7 more O per nm²: N in place of O (built at O241), 1.9 Å into the amorphous SiO₂ from the electrode's outer plane at interface 1: N267, added, with bonds to two Si and one Ti", "r²SCAN": 396.22, "LAK": 396.23, "PBEsol": 396.36}], "agreement": {"margin": 0.1, "all methods": {"on_each_member's_sign": {"agree": 2, "disagree": 0}, "on_each_pair's_order": {"agree": 1, "disagree": 0}}, "LAK against r²SCAN": {"on_each_member's_sign": {"agree": 2, "disagree": 0}, "on_each_pair's_order": {"agree": 1, "disagree": 0}, "mean_difference": -0.06, "mean_absolute_difference_as_percent_of_the_mean_size": 0.0, "mean_absolute_difference_in_changes_between_members_as_percent_of_their_mean_size": 17.3}, "PBEsol against r²SCAN": {"on_each_member's_sign": {"agree": 2, "disagree": 0}, "on_each_pair's_order": {"agree": 1, "disagree": 0}, "mean_difference": 0.22, "mean_absolute_difference_as_percent_of_the_mean_size": 0.1, "mean_absolute_difference_in_changes_between_members_as_percent_of_their_mean_size": 19.8}}}, {"quantity": "the change that the defect makes in an atom's O 1s binding energy, in eV", "methods_and_checks": ["XPS binding energies by ΔSCF in VASP 6.6.1, with plane waves to 420 eV and PAW potentials, in the meta-GGA r²SCAN, the meta-GGA LAK and the GGA PBEsol, each self-consistent. A binding energy is the total energy with one core electron taken from one atom, less the ground state's, with the atoms held. The valence electrons relax about the hole. The hole is spherical and has no spin, and the other core electrons are frozen, so there are no multiplets, spin–orbit splittings, satellites or widths. The structures were relaxed beforehand in our DFT code's r²SCAN. The runs have the one k-point (¼, ¼, 0), 0.2 eV of Gaussian smearing and no spin. The electron goes to the Fermi level, so the cell stays neutral. The hole's periodic images are removed by this study's own model of a Gaussian charge between grounded plates, with the oxide's calculated optical permittivity. The metal's electrons screen the hole, partly on its own atom, whose gain is counted in the bands within about 1 eV of the Fermi level. Holes are made only in the metal and within about 5.5 Å of it, since in so small a cell a further one and its images can pull the oxide's conduction band down to the Fermi level. The defect has the lowest form that a search found near its site, from starts that were built by rule or proposed by learned potentials. It's named as it was built, and its bonds show what it became. Only a few of the added and near atoms have a hole. Most near ones were picked for a bond to an added atom or for the largest change of their potential in our DFT code, so they aren't typical. The Fermi level sets its charge. Its own images are removed by that model too, with the static permittivity and a charge that is fitted to the far atoms' levels. Each binding energy is calculated as a difference from the same line in a gas, and put on an absolute scale by the measured O 1s at 539.9 eV in H₂O (as given in Huang, J. Chem. Theory Comput., 20, 7990, 2024). A shift uses no measured value. Against measurements, this study's HSE06 values (r²SCAN's at metals) were off on average by 0.32 eV (28.4%) in 55 shifts of atoms at interfaces or defects (with the right sign in 50 of the 51 of 0.3 eV or more), 0.33 eV (12.1%) in 16 shifts between layers (with the right sign in 16 of the 16 of 0.3 eV or more) and 0.42 eV (42% of a typical shift of 1 eV) in 38 lines counted from another element's or from a metal's Fermi level. Our marks are 25% with nine right signs in ten for each of the first two groups, and 0.5 eV for the third. By those, the first misses. Without GeO₂'s values, whose miss led us to change Ge's PAW file, the first group was 0.29 eV (26.6%) off, and the first misses. 49 more measured values have no calculated one. A measured peak's assignment to a bonding is itself often inferred, and some were measured on another shell, as Ga's and Ge's 3d. Of the shifts in the first two groups, O's 12 were 0.50 eV (32.1%) off. As a test of the frozen core, HSE06's shifts between gas molecules were set against all-electron ΔSCF in PySCF: O 1s was, on average over 15 shifts, 0.02 eV (1%) off. Each value is one atom's, in one small model, and atoms of one bonding differ by a few tenths of an eV in a glass. The core is frozen but for the hole."], "members": [{"member": "Mo(110) with 1.8 more O per nm²: N in place of O (built at O193), 1.5 Å outside the electrode's outer plane at interface 1: O190, 2.8 Å from the defect's centre, with bonds to two Si", "r²SCAN": -0.3, "LAK": -0.3, "PBEsol": -0.28}, {"member": "TiN(001) with 1.7 more O per nm²: N in place of O (built at O241), 1.9 Å into the amorphous SiO₂ from the electrode's outer plane at interface 1: O249, 2.8 Å from the defect's centre, with bonds to two Si", "r²SCAN": -0.51, "LAK": -0.53, "PBEsol": -0.47}], "agreement": {"margin": 0.1, "all methods": {"on_each_member's_sign": {"agree": 2, "disagree": 0}, "on_each_pair's_order": {"agree": 1, "disagree": 0}}, "LAK against r²SCAN": {"on_each_member's_sign": {"agree": 2, "disagree": 0}, "on_each_pair's_order": {"agree": 1, "disagree": 0}, "mean_difference": -0.01, "mean_absolute_difference_as_percent_of_the_mean_size": 2.5, "mean_absolute_difference_in_changes_between_members_as_percent_of_their_mean_size": 9.5}, "PBEsol against r²SCAN": {"on_each_member's_sign": {"agree": 2, "disagree": 0}, "on_each_pair's_order": {"agree": 1, "disagree": 0}, "mean_difference": 0.03, "mean_absolute_difference_as_percent_of_the_mean_size": 7.4, "mean_absolute_difference_in_changes_between_members_as_percent_of_their_mean_size": 9.5}}}, {"quantity": "the change that the defect makes in an atom's Si 2p binding energy, in eV", "methods_and_checks": ["XPS binding energies by ΔSCF in VASP 6.6.1, with plane waves to 420 eV and PAW potentials, in the meta-GGA r²SCAN, the meta-GGA LAK and the GGA PBEsol, each self-consistent. A binding energy is the total energy with one core electron taken from one atom, less the ground state's, with the atoms held. The valence electrons relax about the hole. The hole is spherical and has no spin, and the other core electrons are frozen, so there are no multiplets, spin–orbit splittings, satellites or widths. The structures were relaxed beforehand in our DFT code's r²SCAN. The runs have the one k-point (¼, ¼, 0), 0.2 eV of Gaussian smearing and no spin. The electron goes to the Fermi level, so the cell stays neutral. The hole's periodic images are removed by this study's own model of a Gaussian charge between grounded plates, with the oxide's calculated optical permittivity. The metal's electrons screen the hole, partly on its own atom, whose gain is counted in the bands within about 1 eV of the Fermi level. Holes are made only in the metal and within about 5.5 Å of it, since in so small a cell a further one and its images can pull the oxide's conduction band down to the Fermi level. The defect has the lowest form that a search found near its site, from starts that were built by rule or proposed by learned potentials. It's named as it was built, and its bonds show what it became. Only a few of the added and near atoms have a hole. Most near ones were picked for a bond to an added atom or for the largest change of their potential in our DFT code, so they aren't typical. The Fermi level sets its charge. Its own images are removed by that model too, with the static permittivity and a charge that is fitted to the far atoms' levels. Each binding energy is calculated as a difference from the same line in a gas, and put on an absolute scale by the measured Si 2p at 107.3 eV in SiH₄ (as given in Ozaki, arXiv:1607.05544, 2016). A shift uses no measured value. Against measurements, this study's HSE06 values (r²SCAN's at metals) were off on average by 0.32 eV (28.4%) in 55 shifts of atoms at interfaces or defects (with the right sign in 50 of the 51 of 0.3 eV or more), 0.33 eV (12.1%) in 16 shifts between layers (with the right sign in 16 of the 16 of 0.3 eV or more) and 0.42 eV (42% of a typical shift of 1 eV) in 38 lines counted from another element's or from a metal's Fermi level. Our marks are 25% with nine right signs in ten for each of the first two groups, and 0.5 eV for the third. By those, the first misses. Without GeO₂'s values, whose miss led us to change Ge's PAW file, the first group was 0.29 eV (26.6%) off, and the first misses. 49 more measured values have no calculated one. A measured peak's assignment to a bonding is itself often inferred, and some were measured on another shell, as Ga's and Ge's 3d. Of the shifts in the first two groups, Si's 36 were 0.20 eV (10.8%) off. As a test of the frozen core, HSE06's shifts between gas molecules were set against all-electron ΔSCF in PySCF: Si 2p was, on average over 5 shifts, 0.26 eV (12%) too large. Each value is one atom's, in one small model, and atoms of one bonding differ by a few tenths of an eV in a glass. The core is frozen but for the hole."], "members": [{"member": "Mo(110) with 1.8 more O per nm²: N in place of O (built at O193), 1.5 Å outside the electrode's outer plane at interface 1: Si175, bonded to the added N, with bonds to three O and one N", "r²SCAN": -0.35, "LAK": -0.36, "PBEsol": -0.32}, {"member": "TiN(001) with 1.7 more O per nm²: N in place of O (built at O241), 1.9 Å into the amorphous SiO₂ from the electrode's outer plane at interface 1: Si259, bonded to the added N, with bonds to two N and two O", "r²SCAN": -1.01, "LAK": -1.05, "PBEsol": -0.95}], "agreement": {"margin": 0.1, "all methods": {"on_each_member's_sign": {"agree": 2, "disagree": 0}, "on_each_pair's_order": {"agree": 1, "disagree": 0}}, "LAK against r²SCAN": {"on_each_member's_sign": {"agree": 2, "disagree": 0}, "on_each_pair's_order": {"agree": 1, "disagree": 0}, "mean_difference": -0.025, "mean_absolute_difference_as_percent_of_the_mean_size": 3.7, "mean_absolute_difference_in_changes_between_members_as_percent_of_their_mean_size": 4.5}, "PBEsol against r²SCAN": {"on_each_member's_sign": {"agree": 2, "disagree": 0}, "on_each_pair's_order": {"agree": 1, "disagree": 0}, "mean_difference": 0.045, "mean_absolute_difference_as_percent_of_the_mean_size": 6.6, "mean_absolute_difference_in_changes_between_members_as_percent_of_their_mean_size": 4.5}}}]}